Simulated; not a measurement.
{"formula": "ZnBeSe2", "space_group": "I-42d", "property": "electronic permittivity and Born charges", "method": {"name": "HSE06 perturbation theory, with the ions held, on the structure from r²SCAN", "program": "dft", "known_error": "In our tests of HSE06 on 19 crystals without moments, the electronic permittivity was typically 2% from the measured one, and at worst 35% too low."}, "notes": ["Those differ slightly, which adds to the error of any difference between the runs, and can by itself fail a check.", "The indices and the reflectance, at normal incidence, hold well below the gap and above the vibrations, and the polarisability is by Clausius and Mossotti's relation. A single permittivity is a mean over directions, and the single index and the reflectance follow from the mean electronic permittivity. The principal indices are listed lowest first, and the birefringence is their spread.", "Tensors have x along a and y in the plane of a and b, and a Born tensor is that of the atom at its site's listed position, with a row for each direction of the field.", "The structure's stability wasn't tested in HSE06.", "The remaining notes are on the crystal's structure and ground state.", "The gap in r²SCAN is typically 20 to 30% too narrow, by our tests."], "caution": "Some of these results are doubtful; see the notes after them.", "values": {"electronic_permittivity": 5.83, "refractive_index": 2.41, "principal_refractive_indices": [2.398, 2.423, 2.423], "birefringence": 0.026, "reflectance_below_the_gap": 0.172, "electronic_polarisability_Å3_per_formula_unit": 11.6, "electronic_permittivity_tensor": [[5.87, 0, 0], [0, 5.87, 0], [0, 0, 5.75]], "born_charges_e": [{"site": "Zn", "mean": 2.01, "tensor": [[2.06, -0.08, 0], [0.08, 2.06, 0], [0, 0, 1.91]]}, {"site": "Be", "mean": 1.69, "tensor": [[1.65, 0.1, 0], [-0.1, 1.65, 0], [0, 0, 1.76]]}, {"site": "Se", "mean": -1.85, "tensor": [[-1.84, 0, 0], [0, -1.86, 0.16], [0, 0.13, -1.84]]}]}, "structure": {"cell": {"a": 5.434, "c": 10.711}, "sites": [["Zn", "4a", 0, 0, 0], ["Be", "4b", 0, 0, 0.5], ["Se", "8d", 0.2815, 0.25, 0.125]], "relaxed_in": "r²SCAN", "starting_structure": "a calculated one, made by putting other elements into a structure from the Materials Project or the Crystallography Open Database and relaxing it with the learned potential PET-OMat"}, "ground_state": {"method": "r²SCAN", "program": "dft", "energy_above_hull_meV_per_atom": 10, "magnetic_order": "none"}, "notes_on_the_results": {"notes": ["The field's k-mesh was a little too coarse. So HSE06's response is corrected by two thirds of the change that r²SCAN shows from that mesh to a converged one, since HSE06's electronic permittivity changed by about that share in our tests. Uncorrected, the mean electronic permittivity is 5.77."]}, "run_times": {"this_property": ["HSE06 single point (8 atoms, 16 k-points): 9 s on 16 vCPUs (AMD EPYC).", "HSE06 DFPT permittivity and Born charges with their ground state, 2 runs (8 atoms): 2.1 min (16 k-points) and 11 min (75 k-points) on 16 vCPUs (AMD EPYC).", "r²SCAN DFPT permittivity and Born charges with their ground state (8 atoms, 75 k-points): 83 s on 4 vCPUs (AMD EPYC).", "r²SCAN DFPT permittivity and Born charges with their ground state (8 atoms, 75 k-points, 75-point k-mesh for the density and further k-points of its own for the field's response): 22 s on 4 vCPUs (AMD EPYC).", "Together these used 3.6 vCPU-hours."]}}